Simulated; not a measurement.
{"series": "ZrO2 with 2 X on cation sites and 2 anion vacancies, in a cell of 32 formula units, stress-free", "what_changes": "the element X", "about": "These values are gathered from the members' own records, and the series may have further members that aren't given here. A pair of members is compared in the methods that have both. The methods disagree on it if two put it in opposite orders, each by more than any stated margin, and it's otherwise too close to tell if one is within that margin. Signs are counted likewise. A percentage is null where the mean size is within the margin. Agreement between methods doesn't show that they're right.", "quantities": [{"quantity": "the monoclinic (P2₁/c) phase's energy over the polar phase's, in meV per formula unit", "methods_and_checks": ["DFT, from structures that the learned potential PET-MAD proposed. Each semilocal functional has its own relaxations, and any other method is a single point on those of r²SCAN+rVV10. The nearest checks against measurements follow, for r²SCAN+rVV10. The tetragonal phase's energy over the monoclinic's at 0 K, against the heats of that change in hot HfO2 and ZrO2: 28% too high on 2 values (mark 30%); the change is 98% off. This missed our marks. Whether the dopants with which one lab found a high remanent polarisation (Y, La, Sr, Ba, Nd, Sm and Er) favour polar over monoclinic HfO2, at 6.25%, more than those with a low one (Al, Ga, In, Mg, Co and Ni): 42 of 42 pairs go the right way. This met our marks. The order within either group wasn't tested. Which way HfO2's phases move with more Y, Sr, Ba, Mg or Ce, against experiment: 5 of 6 go the right way. This met our marks. The wrong one is Mg's."], "members": [{"member": "Sr", "r²SCAN": -14.4, "PBEsol": -17.2, "LDA": -3.8, "HSE06": -29.1}, {"member": "Mg", "note": "The polar phase isn't kept in LDA.", "r²SCAN": -52.8, "PBEsol": -53.6, "HSE06": -65.6}, {"member": "Ca", "note": "The polar phase isn't kept in LDA. Its own record lists a doubt. The cell that is listed as the polar phase is strongly distorted, and lies 42% of the way to the tetragonal phase.", "r²SCAN": -35.4, "HSE06": -47.4}, {"member": "Ba", "r²SCAN": -23.2, "PBEsol": -25.5, "LDA": -14.1, "HSE06": -32.5}, {"member": "Be", "r²SCAN": -57.1, "PBEsol": -58.6, "LDA": -46.5, "HSE06": -71.0}, {"member": "Zn", "r²SCAN": -51.6, "PBEsol": -52.1, "HSE06": -63.8}, {"member": "Cd", "r²SCAN": -41.2, "PBEsol": -42.7, "LDA": -30.5, "HSE06": -55.8}, {"member": "Pb", "r²SCAN+rVV10": 0.0, "r²SCAN": -14.9, "PBEsol": -17.6, "LDA": -5.6, "HSE06": -27.7}, {"member": "Ni", "r²SCAN": -54.7, "PBEsol": -56.3, "HSE06": -66.6}, {"member": "Co", "r²SCAN": -54.2, "PBEsol": -56.3, "LDA": -44.9, "HSE06": -66.5}, {"member": "Mn", "r²SCAN": -49.7, "PBEsol": -50.9, "LDA": -38.8, "HSE06": -62.8}]}, {"quantity": "the tetragonal (P4₂/nmc) phase's energy over the polar phase's, in meV per formula unit", "methods_and_checks": ["DFT, from structures that the learned potential PET-MAD proposed. Each semilocal functional has its own relaxations, and any other method is a single point on those of r²SCAN+rVV10. The nearest checks against measurements follow, for r²SCAN+rVV10. The tetragonal phase's energy over the monoclinic's at 0 K, against the heats of that change in hot HfO2 and ZrO2: 28% too high on 2 values (mark 30%); the change is 98% off. This missed our marks. Whether the dopants with which one lab found a high remanent polarisation (Y, La, Sr, Ba, Nd, Sm and Er) favour polar over monoclinic HfO2, at 6.25%, more than those with a low one (Al, Ga, In, Mg, Co and Ni): 42 of 42 pairs go the right way. This met our marks. The order within either group wasn't tested. Which way HfO2's phases move with more Y, Sr, Ba, Mg or Ce, against experiment: 5 of 6 go the right way. This met our marks. The wrong one is Mg's."], "members": [{"member": "Sr", "r²SCAN": -7.7, "PBEsol": -14.3, "LDA": -34.1, "HSE06": -8.4}, {"member": "Mg", "note": "The polar phase isn't kept in LDA.", "r²SCAN": -9.1, "PBEsol": -14.6, "HSE06": -8.3}, {"member": "Ca", "note": "The polar phase isn't kept in LDA. Its own record lists a doubt. The cell that is listed as the polar phase is strongly distorted, and lies 42% of the way to the tetragonal phase.", "PBEsol": -21.4, "HSE06": -18.3}, {"member": "Ba", "note": "Its own record lists a doubt. The cell that is listed as tetragonal is so only on average. It has distorted with the cell's own period, and only 53% of the Hf and Zr that could have eight bonds keep them. An undistorted tetragonal phase would lie higher.", "r²SCAN": -8.6, "PBEsol": -11.6, "LDA": -23.6, "HSE06": -12.2}, {"member": "Be", "r²SCAN": -31.8, "PBEsol": -39.3, "LDA": -57.7, "HSE06": -28.7}, {"member": "Zn", "r²SCAN": -11.9, "PBEsol": -15.9, "LDA": -32.1, "HSE06": -10.5}, {"member": "Cd", "r²SCAN": -6.0, "PBEsol": -8.5, "LDA": -25.2, "HSE06": -6.1}, {"member": "Pb", "r²SCAN": 15.2, "PBEsol": 9.0, "LDA": -4.3, "HSE06": 11.8}, {"member": "Ni", "r²SCAN": -12.8, "PBEsol": -18.0, "HSE06": -10.0}, {"member": "Co", "r²SCAN": -10.9, "PBEsol": -14.7, "LDA": -32.4, "HSE06": -10.3}, {"member": "Mn", "r²SCAN": -3.9, "PBEsol": -8.4, "LDA": -26.2, "HSE06": -4.2}]}, {"quantity": "the polar phase's gap, in eV", "methods_and_checks": ["DFT, from structures that the learned potential PET-MAD proposed. Each semilocal functional has its own relaxations, and any other method is a single point on those of r²SCAN+rVV10. The gap counts a defect's level. The nearest checks against measurements follow. The HSE06 gap, against a film of Hf0.5Zr0.5O2: 6% too high on 1 value (mark 10%). This met our marks."], "members": [{"member": "Sr", "r²SCAN+rVV10": 3.94, "r²SCAN": 3.99, "PBEsol": 3.49, "LDA": 3.46, "HSE06": 5.04}, {"member": "Mg", "note": "The polar phase isn't kept in LDA.", "r²SCAN+rVV10": 4.15, "r²SCAN": 4.18, "PBEsol": 3.68, "HSE06": 5.25}, {"member": "Ca", "note": "The polar phase isn't kept in LDA. Its own record lists a doubt. The cell that is listed as the polar phase is strongly distorted, and lies 42% of the way to the tetragonal phase.", "r²SCAN+rVV10": 4.22, "r²SCAN": 4.22, "PBEsol": 3.72, "HSE06": 5.34}, {"member": "Ba", "r²SCAN+rVV10": 4.15, "r²SCAN": 4.18, "PBEsol": 3.64, "LDA": 3.62, "HSE06": 5.21}, {"member": "Be", "r²SCAN+rVV10": 3.98, "r²SCAN": 4.04, "PBEsol": 3.57, "LDA": 3.53, "HSE06": 5.14}, {"member": "Zn", "r²SCAN+rVV10": 3.95, "r²SCAN": 4.03, "PBEsol": 3.55, "LDA": 3.52, "HSE06": 5.13}, {"member": "Cd", "r²SCAN+rVV10": 3.51, "r²SCAN": 3.59, "PBEsol": 3.12, "LDA": 3.08, "HSE06": 4.59}, {"member": "Pb", "r²SCAN+rVV10": 3.19, "r²SCAN": 3.22, "PBEsol": 2.76, "LDA": 2.73, "HSE06": 3.93}, {"member": "Ni", "r²SCAN+rVV10": 2.34, "r²SCAN": 2.39, "PBEsol": 0.79, "LDA": 0.45, "HSE06": 4.4}, {"member": "Co", "r²SCAN+rVV10": 2.04, "r²SCAN": 2.1, "PBEsol": 0.64, "LDA": 0.25, "HSE06": 4.2}, {"member": "Mn", "r²SCAN+rVV10": 2.01, "r²SCAN": 2.08, "PBEsol": 1.34, "LDA": 1.02, "HSE06": 3.5}], "agreement": {"margin": 0.03, "all methods": {"on_each_member's_sign": {"disagree": 0}, "on_each_pair's_order": {"agree": 48, "disagree": 4, "too_close_to_tell": 3}}, "r²SCAN against r²SCAN+rVV10": {"on_each_member's_sign": {"disagree": 0}, "on_each_pair's_order": {"agree": 51, "disagree": 0, "too_close_to_tell": 4}, "mean_difference": 0.0491, "mean_absolute_difference_as_percent_of_the_mean_size": 1.4, "mean_absolute_difference_in_changes_between_members_as_percent_of_their_mean_size": 2.9}, "PBEsol against r²SCAN+rVV10": {"on_each_member's_sign": {"disagree": 0}, "on_each_pair's_order": {"agree": 50, "disagree": 1, "too_close_to_tell": 4}, "mean_difference": -0.653, "mean_absolute_difference_in_changes_between_members_as_percent_of_their_mean_size": 40.1}, "HSE06 against r²SCAN+rVV10": {"on_each_member's_sign": {"disagree": 0}, "on_each_pair's_order": {"agree": 49, "disagree": 2, "too_close_to_tell": 4}, "mean_difference": 1.3, "mean_absolute_difference_as_percent_of_the_mean_size": 38.0, "mean_absolute_difference_in_changes_between_members_as_percent_of_their_mean_size": 46.6}, "LDA against r²SCAN+rVV10": {"on_each_member's_sign": {"agree": 9, "disagree": 0}, "on_each_pair's_order": {"agree": 32, "disagree": 1, "too_close_to_tell": 3}, "mean_difference": -0.828, "mean_absolute_difference_as_percent_of_the_mean_size": 25.6, "mean_absolute_difference_in_changes_between_members_as_percent_of_their_mean_size": 60.3}}}, {"quantity": "the barrier to uniform reversal by the tetragonal structure, in meV per formula unit", "methods_and_checks": ["DFT, from structures that the learned potential PET-MAD proposed. Each semilocal functional has its own relaxations, and any other method is a single point on those of r²SCAN+rVV10. A barrier is its top over the starting state, so it leaves out the larger climb from any lower structure on the way. Barriers have no measured values. The nearest checks against measurements follow, for r²SCAN+rVV10. The steepest slope of a uniform reversal's energy against its polarisation, on the route where it's least, against the coercive fields along c of (111) HfO2 films with Ce, Y or Zr: 7.7 times as large on 5 values (mark 50%). This missed our marks. Films switch by nuclei and moving walls."], "members": [{"member": "Sr", "note": "No value, as the reversed state relaxed to a structure nearer to the tetragonal phase."}, {"member": "Mg", "note": "The polar phase isn't kept in LDA.", "r²SCAN+rVV10": 11.7, "r²SCAN": 12.9, "PBEsol": 12.1, "HSE06": 13.0}, {"member": "Ca", "note": "No value, as the reversed state relaxed to a structure nearer to the tetragonal phase."}, {"member": "Ba", "note": "No value, as the reversed state relaxed to a structure nearer to the tetragonal phase."}, {"member": "Be", "note": "No value, as the reversed state relaxed to a structure nearer to the tetragonal phase."}, {"member": "Zn", "r²SCAN+rVV10": 12.0, "r²SCAN": 14.4, "PBEsol": 14.0, "LDA": 7.9, "HSE06": 14.8}, {"member": "Cd", "r²SCAN+rVV10": 32.2, "r²SCAN": 31.6, "PBEsol": 30.9, "LDA": 26.9, "HSE06": 30.3}, {"member": "Pb", "note": "No value, as the reversed state relaxed to a structure nearer to the tetragonal phase."}, {"member": "Ni", "r²SCAN+rVV10": 19.5, "r²SCAN": 22.4, "PBEsol": 21.5, "LDA": 15.6, "HSE06": 20.3}, {"member": "Co", "note": "Its own record lists a doubt. The free path reaches the same state as the route by the tetragonal structure over a lower top whose rows are also in step, so that band's barrier may be only an upper bound. The rest of the free path needn't be uniform, though.", "r²SCAN": 24.1, "LDA": 19.1, "HSE06": 24.2}, {"member": "Mn", "note": "Its own record lists a doubt. The free path reaches the same state as the route by the tetragonal structure over a lower top whose rows are also in step, so that band's barrier may be only an upper bound. The rest of the free path needn't be uniform, though.", "r²SCAN": 28.0, "PBEsol": 27.0, "LDA": 22.9, "HSE06": 26.6}]}, {"quantity": "the barrier to uniform reversal across the cation planes, in meV per formula unit", "methods_and_checks": ["DFT, from structures that the learned potential PET-MAD proposed. Each semilocal functional has its own relaxations, and any other method is a single point on those of r²SCAN+rVV10. A barrier is its top over the starting state, so it leaves out the larger climb from any lower structure on the way. Barriers have no measured values. The nearest checks against measurements follow, for r²SCAN+rVV10. The steepest slope of a uniform reversal's energy against its polarisation, on the route where it's least, against the coercive fields along c of (111) HfO2 films with Ce, Y or Zr: 7.7 times as large on 5 values (mark 50%). This missed our marks. Films switch by nuclei and moving walls."], "members": [{"member": "Sr", "r²SCAN+rVV10": 117.9, "r²SCAN": 126.9, "PBEsol": 120.2, "LDA": 119.7, "HSE06": 142.9}, {"member": "Mg", "note": "The polar phase isn't kept in LDA.", "r²SCAN+rVV10": 134.4, "r²SCAN": 143.3, "PBEsol": 134.5, "HSE06": 160.2}, {"member": "Ca", "note": "The polar phase isn't kept in LDA. Its own record lists a doubt. The cell that is listed as the polar phase is strongly distorted, and lies 42% of the way to the tetragonal phase.", "r²SCAN": 160.8, "PBEsol": 152.9, "HSE06": 180.5}, {"member": "Ba", "r²SCAN+rVV10": 112.9, "r²SCAN": 121.4, "PBEsol": 114.6, "LDA": 113.9, "HSE06": 136.2}, {"member": "Be", "r²SCAN+rVV10": 135.2, "r²SCAN": 144.7, "PBEsol": 128.9, "LDA": 127.2, "HSE06": 160.5}, {"member": "Zn", "note": "Its own record lists a doubt. On the route across the cation planes, in r²SCAN+rVV10, r²SCAN, PBEsol and LDA, an atom ends on another site than its own, as when it fills a vacancy. That hop is part of the route's energies and of the charge that it moves.", "r²SCAN+rVV10": 131.7, "r²SCAN": 141.4, "PBEsol": 132.6, "LDA": 131.7, "HSE06": 159.0}, {"member": "Cd", "r²SCAN+rVV10": 126.9, "r²SCAN": 136.4, "PBEsol": 129.6, "LDA": 128.4, "HSE06": 154.3}, {"member": "Pb", "r²SCAN+rVV10": 115.1, "r²SCAN": 126.6, "PBEsol": 118.5, "LDA": 115.0, "HSE06": 144.9}, {"member": "Ni", "r²SCAN+rVV10": 142.6, "r²SCAN": 150.8, "PBEsol": 139.3, "LDA": 139.1, "HSE06": 166.9}, {"member": "Co", "r²SCAN+rVV10": 118.0, "r²SCAN": 128.0, "PBEsol": 118.5, "LDA": 114.3, "HSE06": 146.9}, {"member": "Mn", "r²SCAN+rVV10": 121.4, "r²SCAN": 131.2, "PBEsol": 122.4, "LDA": 119.9, "HSE06": 150.0}]}, {"quantity": "the barrier on the lowest free path found, in meV per formula unit", "methods_and_checks": ["DFT, from structures that the learned potential PET-MAD proposed. Each semilocal functional has its own relaxations, and any other method is a single point on those of r²SCAN+rVV10. A barrier is its top over the starting state, so it leaves out the larger climb from any lower structure on the way. On a free path the rows of atoms needn't reverse in step, so its barrier depends on the cell's size. The main method is r²SCAN+rVV10. The other methods have only the saddle that is highest in the main one. Barriers have no measured values. The nearest checks against measurements follow, for r²SCAN+rVV10. The steepest slope of a uniform reversal's energy against its polarisation, on the route where it's least, against the coercive fields along c of (111) HfO2 films with Ce, Y or Zr: 7.7 times as large on 5 values (mark 50%). This missed our marks. Films switch by nuclei and moving walls."], "members": [{"member": "Sr", "note": "Not every route had a reversed state to search towards.", "r²SCAN+rVV10": 21.9, "r²SCAN": 27.2, "PBEsol": 24.4, "LDA": 22.9, "HSE06": 33.1}, {"member": "Mg", "note": "The polar phase isn't kept in LDA.", "r²SCAN+rVV10": 9.5, "r²SCAN": 10.8, "PBEsol": 9.7}, {"member": "Ca", "note": "The polar phase isn't kept in LDA. Not every route had a reversed state to search towards. The free path began as the route with the layers changing roles. Its own record lists a doubt. The cell that is listed as the polar phase is strongly distorted, and lies 42% of the way to the tetragonal phase. On the route with the layers changing roles, in r²SCAN+rVV10, r²SCAN and PBEsol, an atom ends on another site than its own, as when it fills a vacancy. That hop is part of the route's energies and of the charge that it moves.", "r²SCAN": 19.6, "PBEsol": 20.6, "HSE06": 20.7}, {"member": "Ba", "note": "Not every route had a reversed state to search towards.", "r²SCAN+rVV10": 21.2, "r²SCAN": 26.3, "PBEsol": 23.2, "LDA": 21.4, "HSE06": 31.6}, {"member": "Be", "note": "Not every route had a reversed state to search towards.", "r²SCAN+rVV10": 52.4, "r²SCAN": 47.4, "PBEsol": 43.8, "LDA": 50.8, "HSE06": 46.1}, {"member": "Zn", "r²SCAN+rVV10": 7.8, "r²SCAN": 8.3, "PBEsol": 8.1, "LDA": 4.3, "HSE06": 8.9}, {"member": "Cd", "r²SCAN+rVV10": 27.6, "r²SCAN": 31.4, "PBEsol": 29.0, "LDA": 28.7}, {"member": "Pb", "note": "Not every route had a reversed state to search towards.", "r²SCAN+rVV10": 27.0, "r²SCAN": 32.8, "PBEsol": 28.1, "LDA": 25.8}, {"member": "Ni", "r²SCAN+rVV10": 17.2, "r²SCAN": 18.2, "LDA": 12.9, "HSE06": 18.3}, {"member": "Co", "note": "Its rows are in step at its top.", "r²SCAN+rVV10": 20.1, "r²SCAN": 20.4, "PBEsol": 19.7, "LDA": 16.4, "HSE06": 20.4}, {"member": "Mn", "note": "Its rows are in step at its top.", "r²SCAN+rVV10": 24.6, "r²SCAN": 24.5, "LDA": 19.9}]}, {"quantity": "the polarisation that reverses by the tetragonal structure, in μC/cm²", "methods_and_checks": ["DFT, from structures that the learned potential PET-MAD proposed. Each semilocal functional has its own relaxations, and any other method is a single point on those of r²SCAN+rVV10. The nearest checks against measurements follow, for r²SCAN+rVV10. The polarisation by the tetragonal route, against spontaneous ones inferred from Y-doped HfO2 films: 12% off on 3 values (mark 20%). This met our marks. That polarisation, against √3 times the remanent one of (111) HfO2 films with Ce, Y or Zr: 2.1 times as large on 5 values (mark 20%); the changes are 46% off; 2 of 2 go the right way. This missed our marks. A remanent value counts only the part of a film that is polar and switches."], "members": [{"member": "Sr", "note": "No value, as the reversed state relaxed to a structure nearer to the tetragonal phase."}, {"member": "Mg", "note": "The polar phase isn't kept in LDA.", "r²SCAN+rVV10": 43.9, "r²SCAN": 42.7, "PBEsol": 45.0}, {"member": "Ca", "note": "No value, as the reversed state relaxed to a structure nearer to the tetragonal phase."}, {"member": "Ba", "note": "No value, as the reversed state relaxed to a structure nearer to the tetragonal phase."}, {"member": "Be", "note": "No value, as the reversed state relaxed to a structure nearer to the tetragonal phase."}, {"member": "Zn", "r²SCAN": 42.8, "PBEsol": 45.2, "LDA": 46.2}, {"member": "Cd", "r²SCAN+rVV10": 44.7, "r²SCAN": 43.2, "PBEsol": 45.6, "LDA": 46.8}, {"member": "Pb", "note": "No value, as the reversed state relaxed to a structure nearer to the tetragonal phase."}, {"member": "Ni", "r²SCAN+rVV10": 44.2, "r²SCAN": 42.7, "PBEsol": 45.3, "LDA": 46.4}, {"member": "Co", "r²SCAN+rVV10": 44.8, "r²SCAN": 43.0, "PBEsol": 45.5, "LDA": 47.2}, {"member": "Mn", "r²SCAN+rVV10": 45.2, "r²SCAN": 43.4, "PBEsol": 45.9, "LDA": 47.5}]}, {"quantity": "the polarisation that reverses across the cation planes, in μC/cm²", "methods_and_checks": ["DFT, from structures that the learned potential PET-MAD proposed. Each semilocal functional has its own relaxations, and any other method is a single point on those of r²SCAN+rVV10. The nearest checks against measurements follow, for r²SCAN+rVV10. The polarisation by the tetragonal route, against spontaneous ones inferred from Y-doped HfO2 films: 12% off on 3 values (mark 20%). This met our marks. That polarisation, against √3 times the remanent one of (111) HfO2 films with Ce, Y or Zr: 2.1 times as large on 5 values (mark 20%); the changes are 46% off; 2 of 2 go the right way. This missed our marks. A remanent value counts only the part of a film that is polar and switches."], "members": [{"member": "Sr", "r²SCAN+rVV10": 62.3, "r²SCAN": 63.5, "PBEsol": 62.5, "LDA": 62.7}, {"member": "Mg", "note": "The polar phase isn't kept in LDA.", "r²SCAN+rVV10": 71.8, "r²SCAN": 72.3, "PBEsol": 71.3}, {"member": "Ca", "note": "The polar phase isn't kept in LDA. Its own record lists a doubt. The cell that is listed as the polar phase is strongly distorted, and lies 42% of the way to the tetragonal phase.", "r²SCAN": 76.8, "PBEsol": 76.7}, {"member": "Ba", "r²SCAN+rVV10": 59.8, "r²SCAN": 61.6, "PBEsol": 60.4, "LDA": 59.9}, {"member": "Be", "r²SCAN+rVV10": 68.2, "r²SCAN": 69.1, "PBEsol": 68.1, "LDA": 68.5}, {"member": "Zn", "note": "Its own record lists a doubt. On the route across the cation planes, in r²SCAN+rVV10, r²SCAN, PBEsol and LDA, an atom ends on another site than its own, as when it fills a vacancy. That hop is part of the route's energies and of the charge that it moves.", "r²SCAN+rVV10": 72.0, "r²SCAN": 73.0, "PBEsol": 71.8, "LDA": 72.7}, {"member": "Cd", "r²SCAN+rVV10": 62.4, "r²SCAN": 63.5, "PBEsol": 62.3, "LDA": 62.7}, {"member": "Pb", "r²SCAN+rVV10": 62.9, "r²SCAN": 64.6, "PBEsol": 62.9, "LDA": 62.7}, {"member": "Ni", "r²SCAN+rVV10": 70.5, "r²SCAN": 71.3, "PBEsol": 70.4}, {"member": "Co", "r²SCAN+rVV10": 64.8, "r²SCAN": 66.2, "PBEsol": 65.2, "LDA": 65.3}, {"member": "Mn", "r²SCAN+rVV10": 63.8, "r²SCAN": 65.1, "PBEsol": 64.2, "LDA": 64.4}]}]}